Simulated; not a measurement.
{"formula": "HgGaTeCl", "space_group": "P3m1", "property": "band gap", "method": {"name": "HSE06, without phonons or spin–orbit coupling, but for the values that name the coupling", "program": "dft", "known_error": "In our tests on 150 semiconductors to which it gave 1 to 4 eV, HSE06 missed the measured gap by 0.3 eV on average, and was up to about 1 eV too narrow in ionic ones."}, "notes": ["HSE06's band edges were sought on its k-mesh, at points where the ground state's bands lie at or near their edges, and where its own levels pointed to a narrower gap. So a place that symmetry doesn't fix is usually taken from those bands, and is only rough.", "The change that spin–orbit coupling makes to the gap is from HSE06 made self-consistent with it.", "Coordinates of k are in the reciprocal axes of the conventional cell."], "caution": "The crystal's structure or ground state is in some doubt; see the notes after the results.", "structure": {"cell": {"a": 4.044, "c": 9.023}, "sites": [["Hg", "1a", 0, 0, 0], ["Ga", "1b", "1/3", "2/3", 0.4674], ["Te", "1c", "2/3", "1/3", 0.3321], ["Cl", "1b", "1/3", "2/3", 0.7054]], "relaxed_in": "r²SCAN+rVV10", "starting_structure": "a calculated one from the Alexandria database"}, "values": {"band_gap_eV": 2.21, "gap_type": "indirect", "valence_top_at": "H", "conduction_bottom_at": "near k = (0, 0.42, 0.15)", "least_direct_gap_eV": 2.45, "least_direct_gap_at": "near k = (0, 0.42, 0.15)", "band_gap_with_spin_orbit_eV": 2.17, "least_direct_gap_with_spin_orbit_eV": 2.4}, "ground_state": {"method": "r²SCAN+rVV10", "program": "dft", "energy_above_hull_meV_per_atom": 105, "band_gap_eV": 1.94, "band_gap_with_spin_orbit_eV": 1.9, "magnetic_order": "none"}, "notes_on_the_results": {"notes": ["The remaining notes are on the crystal's structure and ground state.", "The crystal's relaxation moved far from the starting structure.", "The crystal's relaxation began in space group Cm with 4 atoms in the primitive cell, and ended within 0.03 Å of the higher symmetry of space group P3m1."]}, "run_times": {"this_property": ["HSE06 single point with band energies, 2 runs (4 atoms): 11 s (36 k-points, bands at 2 k-points) and 19 s (72 k-points, bands at 3 k-points) on 16 vCPUs (Intel Xeon).", "HSE06+SOC single point with band energies (4 atoms, 36 k-points, bands at 2 k-points): 86 s on 16 vCPUs (Intel Xeon).", "Together these used 31 vCPU-minutes."]}}